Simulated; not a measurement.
{"formula": "Cs2Hg3S4", "space_group": "Ibam", "property": "relaxed structure and ground state", "method": {"name": "AM05", "program": "VASP 6.6.1", "in_general": "The crystal is relaxed with density functional theory in VASP, a plane-wave PAW code, using AM05, a GGA functional, with spin. DFT starts from a learned potential's guess (PET-MAD or PET-OMat) where that lies near the starting structure, and from the starting structure too where the guess goes far. A few collinear magnetic orders are tried wherever a moment survives, and the relaxation keeps the starting symmetry unless such an order lowers it. All this is at 0 K, for perfectly ordered crystals, without zero-point energy, spin–orbit coupling, a Hubbard U or long-range dispersion forces. VASP gives the energies, forces and stresses, and our own optimiser moves the atoms and the cell, with the stress corrected for the finite cutoff."}, "values": {"volume_Å3_per_atom": 29.92, "density_g_per_cm3": 6.14, "band_gap_eV": 1.85, "least_direct_gap_eV": 1.87, "magnetic_order": "none"}, "structure": {"cell": {"a": 6.365, "b": 11.727, "c": 14.432}, "sites": [["Cs", "8j", 0.2437, 0.3791, 0], ["Hg", "4a", 0, 0, 0.25], ["Hg", "8g", 0, 0.3435, 0.25], ["S", "16k", 0.222, 0.132, 0.1448]], "relaxed_in": "AM05", "starting_structure": "a measured one from the Crystallography Open Database", "before_relaxation": {"space_group": "Ibam", "cell": {"a": 6.278, "b": 11.601, "c": 14.431}, "sites": [["Cs", "8j", 0.2418, 0.3788, 0], ["Hg", "4a", 0, 0, 0.25], ["Hg", "8g", 0, 0.3402, 0.25], ["S", "16k", 0.2205, 0.1316, 0.143]]}}, "measured": ["Measured at 293 K: a = 6.278 Å, b = 11.601 Å and c = 14.431 Å (Islam et al., Chemistry of Materials, 2014; COD 4002165). The relaxed volume is 2.5% larger. In the measured cell, the relaxed fractional coordinates put every atom within 0.04 Å of its measured place."], "notes_on_the_results": {"notes": ["Relaxed Cs₂Hg₃S₄: space group Ibam, 18 atoms in the primitive cell, 29.92 Å³ per atom, 6.14 g/cm³", "Neighbours: Cs has 8 S at 3.58 to 3.93 Å [CsS₈ cube]. Hg1 has 4 S at 2.59 Å [HgS₄ tetrahedron, angles 107 to 114°]. Hg2 has 4 S (2 at 2.35 and 2 at 3.23 Å, the nearest two 166° apart) [HgS₄, with angles of 80, 94, 97 and 166°]. S has 3 Hg (1 at 2.35, 1 at 2.59 and 1 at 3.23 Å, the nearest two 96° apart) and 4 Cs at 3.58 to 3.93 Å. The shortest Hg–Hg distance is 3.67 Å and Cs–Hg 3.95 Å.", "Elemental S couldn't be calculated in AM05, so there is no formation energy.", "Magnetism: no moments survive from a start with parallel spins.", "Band gap (AM05): 1.85 eV, indirect, from a point near k = (0.2, 0, 0) to Γ. At their nearest, the two edges' k-points lie 0.20 Å⁻¹ apart. The least direct gap is 1.87 eV, at Γ. Here k is in the reciprocal axes of the conventional cell."]}, "run_times": {"this_calculation": ["VASP, AM05 single point, 2 runs (18 atoms): 76 s (12 k-points, spin-polarised, light settings) and 1.8 min (45 k-points) on 32 vCPUs.", "The learned potential PET-OMat, finite-difference Hessian to precondition DFT's relaxation (18 atoms): 15 s on 4 vCPUs (AMD EPYC).", "VASP, AM05 relaxation (18 atoms, 12 k-points, 3 steps): 3.1 min on 32 vCPUs (AMD EPYC).", "VASP, AM05 single point with band energies (18 atoms, 24 k-points, bands at 77 k-points): 5.5 min on 32 vCPUs (AMD EPYC).", "Together these used 6.2 vCPU-hours."]}}